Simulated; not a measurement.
{"formula": "AgZnCo2F8", "space_group": "Cmmm", "property": "band gap and magnetic moments under pressure", "method": {"name": "r²SCAN+U (U = 2.3 eV on Co), from cells of slightly less and more volume with the shape and atoms relaxed, at 0 K", "program": "dft", "known_error": "In our tests of r²SCAN on nine mostly stiff crystals without moments, the gap's dE/d ln V was on average 1.0 eV from the measured one and its dE/dP 7 meV per GPa, though a soft crystal's error per GPa can be many times that, and those tests say nothing of a magnet's slopes."}, "notes": ["The remaining notes are on the crystal's structure and ground state.", "r²SCAN+U can choose the wrong magnetic order, or give one to a crystal that really has none."], "caution": "Some of these results are doubtful; see the notes after them.", "structure": {"cell": {"a": 6.71, "b": 6.651, "c": 6.611}, "sites": [["Ag", "2a", 0, 0, 0], ["Zn", "2d", 0, 0, 0.5], ["Co", "4l", 0, 0.5, 0.2594], ["F", "4i", 0, 0.3155, 0], ["F", "4j", 0, 0.3037, 0.5], ["F", "8o", 0.206, 0, 0.2743]], "relaxed_in": "r²SCAN+U (U = 2.3 eV on Co)", "starting_structure": "a calculated one from the Alexandria database"}, "values": {"gap_slope_with_pressure_meV_per_GPa": 7.5, "gap_slope_with_log_volume_eV": -0.83, "least_direct_gap_slope_with_log_volume_eV": -0.84, "log_moment_slope_with_log_volume": 0.04, "hydrostatic_bulk_modulus_GPa": 111}, "ground_state": {"method": "r²SCAN+U", "program": "dft", "energy_above_hull_meV_per_atom": 30, "band_gap_eV": 0.34, "magnetic_order": "antiferromagnetic"}, "notes_on_the_results": {"notes": ["With 1% less and more volume (steps of 0.01 in ln V), and the shape and atoms relaxed, in the same magnetic order, the pressure changes by +1.13 and −1.08 GPa, which is a bulk modulus of 111 GPa. Each 1% of volume changes a by 0.38%, b by 0.41% and c by 0.21%.", "The r²SCAN+U gap changes by +8 meV when squeezed and by −8 meV when stretched, so dE/d ln V is −0.83 eV and dE/dP is 7.5 meV per GPa.", "The gap stays direct, so the least direct gap has nearly the same slope.", "The integral of the spin density's size, which is 0.57 μB per atom, changes by −0.04% when squeezed and by +0.04% when stretched, so d ln m/d ln V is 0.04.", "Its elastic constants didn't settle whether the structure is mechanically stable, and these results are for it with its symmetry kept.", "A slope of under 1 eV in the volume is within the method's error, so even its sign is unsure.", "The remaining notes are on the crystal's structure and ground state.", "In its magnetic order, a distortion shifts atoms by up to 0.01 Å, which is averaged out in the structure that is given.", "The crystal has moments on Ag, which has no U, and in our tests on such compounds the gap in r²SCAN+U was typically a third of HSE06's."]}, "run_times": {"this_property": ["r²SCAN+U relaxation in a fixed cell, 7 runs (24 atoms, 120 k-points, spin-polarised): from 58 s (2 steps) to 5.2 min (4 steps) on 16 vCPUs (Intel Xeon), summing to 18 min.", "r²SCAN+U single point with band energies, 3 runs (24 atoms, 120 k-points, bands at 57 k-points, spin-polarised): 69 to 78 s each on 16 vCPUs (Intel Xeon), summing to 3.7 min.", "Together these used 5.8 vCPU-hours."]}}